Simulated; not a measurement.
{"formula": "C12H13BN8", "space_group": "P2_1", "property": "electric field gradients and quadrupole couplings", "method": {"name": "r²SCAN+rVV10", "program": "dft", "known_error": "In our tests on 74 crystals, 83 quadrupole couplings of various elements lay typically 10% from the measured ones, and within 25% four times in five, though small ones can be far off."}, "notes": ["The gradients are for atoms at rest. Vzz is the tensor's principal value of largest size. A coupling is the size of eQVzz/h, for the isotope's tabulated quadrupole moment Q (Stone, IAEA, INDC(NDS)-0833, 2021). A site's number counts its element's sites in the structure's order.", "Our tests had no ²H, and no ¹⁴N in a molecule. Where water or a CH₃, NH₃ or NH₄ group turns, a measured coupling is an average, and can be far smaller.", "The remaining notes are on the crystal's structure and ground state.", "In a crystal of molecules, the gap in r²SCAN+rVV10 was typically 35 to 45% narrower than by G₀W₀ in our tests."], "structure": {"cell": {"a": 6.997, "b": 9.891, "c": 9.122, "beta": 93.89}, "sites": [["C", "2a", -0.001, 0, 0.2165], ["C", "2a", 0.0265, 0.0257, 0.6062], ["C", "2a", 0.0769, 0.2923, 0.8154], ["C", "2a", 0.0691, 0.4382, 0.191], ["C", "2a", 0.1251, 0.9092, 0.6402], ["C", "2a", 0.1579, 0.9256, 0.2604], ["C", "2a", 0.3445, 0.6857, 0.0028], ["C", "2a", 0.3688, 0.6279, 0.542], ["C", "2a", 0.387, 0.2606, 0.4475], ["C", "2a", 0.4111, 0.0459, 0.9837], ["C", "2a", 0.4697, 0.2681, 0.5874], ["C", "2a", 0.4883, 0.0471, 0.851], ["H", "2a", -0.0176, 0.1089, 0.2174], ["H", "2a", 0.0387, 0.0974, 0.5185], ["H", "2a", 0.1543, 0.2001, 0.8415], ["H", "2a", 0.1466, 0.4266, 0.0933], ["H", "2a", 0.2359, 0.8627, 0.5807], ["H", "2a", 0.2354, 0.7538, 0.9563], ["H", "2a", 0.2618, 0.5564, 0.5718], ["H", "2a", 0.2966, 0.957, 0.3067], ["H", "2a", 0.2599, 0.3106, 0.401], ["H", "2a", 0.2895, -0.0071, 0.0215], ["H", "2a", 0.4272, 0.3231, 0.6821], ["H", "2a", 0.4464, -0.0054, 0.7507], ["H", "2a", 0.5003, 0.6511, 0.8136], ["B", "2a", 0.2324, 0.6647, 0.2695], ["N", "2a", 0.0656, 0.8553, 0.7683], ["N", "2a", 0.1002, 0.5435, 0.2862], ["N", "2a", 0.1092, 0.7915, 0.2399], ["N", "2a", 0.1487, 0.4152, 0.8306], ["N", "2a", 0.3594, 0.6361, 0.1395], ["N", "2a", 0.373, 0.6834, 0.4064], ["N", "2a", 0.483, 0.6338, 0.9274], ["N", "2a", 0.4898, 0.1724, 0.367]], "relaxed_in": "r²SCAN+rVV10", "starting_structure": "a measured one from the Crystallography Open Database"}, "values": {"sites": {"C1": {"Vzz_1e21_V_per_m2": -1.92, "asymmetry": 0.37}, "C2": {"Vzz_1e21_V_per_m2": -2.25, "asymmetry": 0.45}, "C3": {"Vzz_1e21_V_per_m2": -2.06, "asymmetry": 0.07}, "C4": {"Vzz_1e21_V_per_m2": -2.27, "asymmetry": 0.07}, "C5": {"Vzz_1e21_V_per_m2": -1.79, "asymmetry": 0.33}, "C6": {"Vzz_1e21_V_per_m2": -2.27, "asymmetry": 0.5}, "C7": {"Vzz_1e21_V_per_m2": -2.38, "asymmetry": 0.22}, "C8": {"Vzz_1e21_V_per_m2": -2.05, "asymmetry": 0.04}, "C9": {"Vzz_1e21_V_per_m2": -1.96, "asymmetry": 0.21}, "C10": {"Vzz_1e21_V_per_m2": -2.52, "asymmetry": 0.21}, "C11": {"Vzz_1e21_V_per_m2": -2.35, "asymmetry": 0.42}, "C12": {"Vzz_1e21_V_per_m2": -2.45, "asymmetry": 0.33}, "H1": {"Vzz_1e21_V_per_m2": 2.77, "asymmetry": 0.09, "isotope": "2H", "quadrupole_coupling_size_MHz": 0.191, "highest_NQR_line_MHz": 0.148}, "H2": {"Vzz_1e21_V_per_m2": 2.97, "asymmetry": 0.09, "isotope": "2H", "quadrupole_coupling_size_MHz": 0.205, "highest_NQR_line_MHz": 0.159}, "H3": {"Vzz_1e21_V_per_m2": 2.9, "asymmetry": 0.11, "isotope": "2H", "quadrupole_coupling_size_MHz": 0.201, "highest_NQR_line_MHz": 0.156}, "H4": {"Vzz_1e21_V_per_m2": 2.77, "asymmetry": 0.11, "isotope": "2H", "quadrupole_coupling_size_MHz": 0.191, "highest_NQR_line_MHz": 0.149}, "H5": {"Vzz_1e21_V_per_m2": 2.99, "asymmetry": 0.08, "isotope": "2H", "quadrupole_coupling_size_MHz": 0.206, "highest_NQR_line_MHz": 0.159}, "H6": {"Vzz_1e21_V_per_m2": 2.62, "asymmetry": 0.08, "isotope": "2H", "quadrupole_coupling_size_MHz": 0.181, "highest_NQR_line_MHz": 0.14}, "H7": {"Vzz_1e21_V_per_m2": 2.88, "asymmetry": 0.1, "isotope": "2H", "quadrupole_coupling_size_MHz": 0.199, "highest_NQR_line_MHz": 0.154}, "H8": {"Vzz_1e21_V_per_m2": 2.94, "asymmetry": 0.09, "isotope": "2H", "quadrupole_coupling_size_MHz": 0.203, "highest_NQR_line_MHz": 0.157}, "H9": {"Vzz_1e21_V_per_m2": 2.95, "asymmetry": 0.08, "isotope": "2H", "quadrupole_coupling_size_MHz": 0.204, "highest_NQR_line_MHz": 0.157}, "H10": {"Vzz_1e21_V_per_m2": 2.92, "asymmetry": 0.08, "isotope": "2H", "quadrupole_coupling_size_MHz": 0.202, "highest_NQR_line_MHz": 0.155}, "H11": {"Vzz_1e21_V_per_m2": 2.86, "asymmetry": 0.09, "isotope": "2H", "quadrupole_coupling_size_MHz": 0.197, "highest_NQR_line_MHz": 0.153}, "H12": {"Vzz_1e21_V_per_m2": 2.95, "asymmetry": 0.1, "isotope": "2H", "quadrupole_coupling_size_MHz": 0.204, "highest_NQR_line_MHz": 0.158}, "H13": {"Vzz_1e21_V_per_m2": 1.68, "asymmetry": 0.19, "isotope": "2H", "quadrupole_coupling_size_MHz": 0.116, "highest_NQR_line_MHz": 0.093}, "B": {"Vzz_1e21_V_per_m2": 0.31, "asymmetry": 0.36, "Vzz_axis": "at 77° to its shortest bond (to N)", "isotope": "11B", "quadrupole_coupling_size_MHz": 0.306, "highest_NQR_line_MHz": 0.156}, "N1": {"Vzz_1e21_V_per_m2": -7.79, "asymmetry": 0.03, "isotope": "14N", "quadrupole_coupling_size_MHz": 3.85, "highest_NQR_line_MHz": 2.91}, "N2": {"Vzz_1e21_V_per_m2": 3.31, "asymmetry": 0.79, "isotope": "14N", "quadrupole_coupling_size_MHz": 1.64, "highest_NQR_line_MHz": 1.55}, "N3": {"Vzz_1e21_V_per_m2": 3.23, "asymmetry": 0.78, "isotope": "14N", "quadrupole_coupling_size_MHz": 1.59, "highest_NQR_line_MHz": 1.51}, "N4": {"Vzz_1e21_V_per_m2": -8.0, "asymmetry": 0.01, "isotope": "14N", "quadrupole_coupling_size_MHz": 3.95, "highest_NQR_line_MHz": 2.98}, "N5": {"Vzz_1e21_V_per_m2": 3.42, "asymmetry": 0.24, "isotope": "14N", "quadrupole_coupling_size_MHz": 1.69, "highest_NQR_line_MHz": 1.37}, "N6": {"Vzz_1e21_V_per_m2": 3.38, "asymmetry": 0.67, "isotope": "14N", "quadrupole_coupling_size_MHz": 1.67, "highest_NQR_line_MHz": 1.53}, "N7": {"Vzz_1e21_V_per_m2": 3.23, "asymmetry": 0.33, "isotope": "14N", "quadrupole_coupling_size_MHz": 1.59, "highest_NQR_line_MHz": 1.33}, "N8": {"Vzz_1e21_V_per_m2": -6.65, "asymmetry": 0.19, "isotope": "14N", "quadrupole_coupling_size_MHz": 3.29, "highest_NQR_line_MHz": 2.62}}}, "ground_state": {"method": "r²SCAN+rVV10", "program": "dft", "energy_above_hull_meV_per_atom": 185, "magnetic_order": "none"}, "notes_on_the_results": {"notes": ["By Löwdin's projections, B's p orbital along the axis of Vzz holds 0.63 electrons, and the two across it 0.65 each on average. These counts move charge from anions to cations, so they compare only between sites with like neighbours, and to about 0.03 electron. In our tests an imbalance of under 0.2 electron followed the gradient poorly."]}, "run_times": {"this_property": ["r²SCAN+rVV10 single point with electric field gradients (68 atoms, 72 k-points): 37 s on 16 vCPUs (AMD EPYC).", "r²SCAN+rVV10 single point (68 atoms, 72 k-points): 56 s on 16 vCPUs (AMD EPYC).", "Together these used 25 vCPU-minutes."]}}